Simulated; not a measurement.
{"formula": "SrRh4Sn2", "space_group": "P4_2/mnm", "property": "Mössbauer parameters", "of": {"nucleus": "119Sn"}, "method": {"name": "r²SCAN", "program": "dft", "known_error": "In our tests its isomer shifts missed 27 measured ones by 0.12 mm/s on average, and its splittings were typically a quarter off, and too large for tin(II)."}, "notes": ["The parameters are for atoms at rest. Velocities are for the γ ray of 23.87 keV. The splitting has the sign of eQVzz, for the excited level's tabulated quadrupole moment Q of −132 mb (Stone, IAEA, INDC(NDS)-0833, 2021).", "The isomer shift is against CaSnO₃ or SnO₂, from the density at the nucleus by a straight line that is fitted to the measured shifts of 27 sites. How well it ranks similar crystals hasn't been tested.", "Spin–orbit coupling is left out, which can move the gradients at and beside Sn. In our tests it moved some heavy elements' by next to nothing, and Bi's in Bi₂Se₃ by over half."], "values": {"sites": {"Sn": {"isomer_shift_mm_per_s": 1.71, "quadrupole_splitting_mm_per_s": -1.01, "Vzz_1e21_V_per_m2": 12.2, "asymmetry": 0.19, "Vzz_axis": "at right angles to c"}}}, "structure": {"cell": {"a": 8.138, "c": 4.043}, "sites": [["Sr", "2a", 0, 0, 0], ["Rh", "8i", 0.1436, 0.576, 0], ["Sn", "4f", 0.2735, 0.2735, 0]], "relaxed_in": "r²SCAN", "starting_structure": "a calculated one from the Alexandria database"}, "ground_state": {"method": "r²SCAN", "program": "dft", "energy_above_hull_meV_per_atom": 53, "magnetic_order": "none"}, "notes_on_the_results": {"notes": ["By Löwdin's projections, Sn's valence shell holds 1.29 s and 2.73 p electrons, of which the p orbital along the axis of Vzz holds 0.89 electrons, and the two across it 0.92 each on average. These counts move charge from anions to cations, so they compare only between sites with like neighbours, and to about 0.03 electron. In our tests an imbalance of under 0.2 electron followed the gradient poorly. In a few test crystals an s electron was worth about +3.6 mm/s of shift, and a p electron −0.4."]}, "run_times": {"this_property": ["r²SCAN single point with electric field gradients (14 atoms, 704 k-points): 16 s on 16 vCPUs (Intel Xeon).", "r²SCAN single point with electric field gradients (14 atoms, 350 k-points): 50 s on 4 vCPUs (Intel Xeon).", "r²SCAN single point (14 atoms, 350 k-points): 24 s on 4 vCPUs (AMD EPYC).", "Together these used 9.2 vCPU-minutes."]}}